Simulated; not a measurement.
{"formula": "BaFe12O19", "space_group": "P6_3/mmc", "property": "the electronic and static permittivities, Born charges and optical vibrations at Γ", "method": {"name": "the dielectric response, starting from the crystal as relaxed in revPBE", "program": "our DFT code", "as_run": ["Our DFT code calculated the response to a field and the vibrations at Γ by perturbation theory in revPBE, for the relaxed crystal, in its magnetic order."], "in_general": "Perturbation theory gives the electronic permittivity and, except in most magnets, the Born charges. Where it can't take the ground state's functional, another stands in. Harmonic vibrations give the ions' part. Against measurements, r²SCAN's electronic permittivity was typically 5% off (HSE06's 2%), at worst 31% high or 66% low, and the top frequency 3%. Across 120 crystals, r²SCAN's static permittivity was typically 4% off below 20, and 21% above. Our DFT code gives the electrons' response and force constants. A repeat uses VASP. Our own scripts take slopes where runs give only forces or Berry phases, impose symmetry and sum rules, find the modes, and apply Gonze and Lee's formulas.", "caveats": ["In our tests r²SCAN's ε∞ was 7% above measurement in GaAs, but 29% in Cu₂O, whose band edge has d states.", "The ground state's runs didn't search the filling of the open d or f shell, so a state of lower energy, perhaps with a gap, may have been missed."]}, "notes": ["Our DFT code calculated the response to a field and the vibrations at Γ by perturbation theory in revPBE, for the relaxed crystal, in its magnetic order."], "caution": "Some of these results are doubtful; see the notes after them.", "structure": {"cell": {"a": 5.929, "c": 23.522}, "sites": [["Ba", "2c", "1/3", "2/3", 0.25], ["Fe", "2a", 0, 0, 0], ["Fe", "2b", 0, 0, 0.25], ["Fe", "4f", "1/3", "2/3", 0.526], ["Fe", "4f", "1/3", "2/3", 0.6898], ["Fe", "12k", 0.1692, 0.3384, 0.1081], ["O", "4e", 0, 0, 0.1507], ["O", "4f", "1/3", "2/3", 0.0551], ["O", "6h", 0.8183, 0.6366, 0.25], ["O", "12k", 0.1587, 0.3174, 0.5515], ["O", "12k", 0.5001, 0.0002, 0.1501]], "relaxed_in": "revPBE", "starting_structure": "a measured one from the Crystallography Open Database"}, "values": {"electronic_permittivity": null, "static_permittivity": null, "refractive_index": null, "birefringence": null, "lowest_optical_vibration_at_Γ_in_cm⁻¹": null, "highest_vibration_at_Γ_without_the_longitudinal_shift_in_cm⁻¹": null, "highest_vibration_at_Γ_with_the_longitudinal_shift_in_cm⁻¹": null}, "notes_on_the_results": {"notes": ["This tool's values are printed only as calculated, and are too unsure to count as results. In revPBE the gap is only 0.09 eV, under our limit of 0.1 eV, below which the response to a field may not be converged.", "Electronic permittivity ε∞, with the ions held: 17.13 in the plane of a and b and 13.45 along c, with a mean of 15.90. Well below the gap and above the vibrations, the mean gives a refractive index of 3.988, and the birefringence is 0.471, with the lower index for a field along c. In revPBE, whose gaps are usually too narrow, the least direct gap is only 0.45 eV, so the index and the figures that follow from it may be too large. In our tests r²SCAN's ε∞ was 7% above measurement in GaAs, but 29% in Cu₂O, whose band edge has d states.", "Born charges in e, as means over directions, with their range over an element's sites: Ba +2.92, Fe +3.13 to +5.08, O −3.24 to −2.30.", "The static permittivity is too unsure to count as a result. A vibration at Γ is imaginary, at 73i cm⁻¹, so in revPBE the crystal would distort, unless zero-point motion or heat holds it. The ions' response holds only at a minimum. Moving the atoms along the vibration at 73i cm⁻¹ would lower the space group to P6_3mc. From the electrons and the real vibrations alone, the static permittivity would be 41.5 in the plane of a and b and 34.9 along c, with a mean of 39.3.", "Optical vibrations at Γ, without the longitudinal shift, run from 73i to 594 cm⁻¹, and number 189. Other imaginary ones lie at 60i cm⁻¹. The lowest one's kinetic energy is 92% Fe, and the highest one's 99% O. With the field that a long polar wave brings, the polar vibrations reach 576 cm⁻¹ at most, so the highest frequency is still the 594 of one that isn't polar.", "By site, the lowest vibration's kinetic energy is 90% Fe2."], "on_the_method": {"caveats": ["This tool's values are printed only as calculated, and are too unsure to count as results.", "In revPBE, whose gaps are usually too narrow, the least direct gap is only 0.45 eV, so the index and the figures that follow from it may be too large.", "The static permittivity is too unsure to count as a result. A vibration at Γ is imaginary, at 73i cm⁻¹, so in revPBE the crystal would distort, unless zero-point motion or heat holds it.", "Other imaginary ones lie at 60i cm⁻¹."]}}, "run_times": {"this_calculation": ["Our DFT code, revPBE DFPT Γ-point phonons, permittivity and Born charges with their ground state (64 atoms, 98 k-points, spin-polarised): 6.8 h on 32 vCPUs (AMD EPYC)."]}}